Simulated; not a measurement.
{"formula": "Ba2Ca(BO3)2", "space_group": "C2/m", "property": "phonon spectrum", "method": {"name": "harmonic phonons by finite displacements in r²SCAN", "program": "The DFT code for the forces and phonopy 4.13 for the interpolation, with our own scripts for the force constants and sums", "known_error": "In our tests of r²SCAN on insulators without moments, the highest optical frequency at Γ, without any longitudinal shift, was typically 1.3% from the measured one (91 crystals) and the entropy at 298 K 1.2% (62), with nine in ten within about 6 and 4%, but one soft polar mode was 30% too low."}, "notes": ["The force constants are from frozen waves at 6 distinct wavevectors, on a superlattice that is at least 10 Å across.", "The LO–TO splitting is from Born charges and ε∞ found by perturbation theory with r²SCAN.", "The optical frequencies at Γ are without the shift of the longitudinal modes.", "The sums over the modes are given whether or not the crystal survives to each temperature, and leave out anharmonicity and thermal expansion.", "An instability between the calculated wavevectors could be missed, as could a weak one to a uniform strain.", "The Debye temperature is that of a Debye spectrum with the same mean frequency, and can lie far from the usual one, which rests on the sound waves.", "The dispersion's lines are in the reciprocal axes of the conventional cell, and run from Γ up to the wave that doubles the primitive cell. A point with * is interpolated, which is least sure for the lowest branches, and can make a real mode imaginary. At ζ = 0 the longitudinal modes have their shift for that direction.", "Wavevectors q are in the reciprocal axes of the conventional cell.", "The remaining notes are on the crystal's structure and ground state.", "The gap in r²SCAN is typically 20 to 30% too narrow, by our tests."], "values": {"has_imaginary_modes": false, "highest_frequency_cm-1": 1330, "optical_frequencies_at_gamma_cm-1": [78, 79, 109, 113, 141, 148, 169, 170, 194, 208, 216, 226, 243, 264, 264, 288, 303, 321, 571, 573, 586, 595, 735, 776, 917, 927, 1192, 1210, 1222, 1228], "highest_longitudinal_frequency_at_gamma_cm-1": 1329, "frequencies_at_zone_boundary_cm-1": {"q = (0, 0, 1/2)": [46, 62, 62, 74, 95, 96, 147, 150, 155, 168, 172, 197, 197, 204, 207, 245, 277, 294, 296, 309, 367, 564, 579, 588, 593, 754, 778, 923, 924, 1196, 1204, 1222, 1238], "q = (1/2, 1/2, 0)": [50, 80, 81, 104, 109, 123, 124, 149, 163, 189, 190, 199, 224, 229, 236, 238, 272, 279, 302, 329, 339, 581, 582, 600, 603, 736, 776, 913, 920, 1201, 1212, 1219, 1314], "q = (1, 0, 1/2)": [68, 69, 73, 103, 118, 122, 153, 156, 161, 164, 183, 214, 221, 238, 242, 257, 261, 285, 301, 310, 354, 572, 574, 611, 616, 744, 772, 915, 921, 1190, 1201, 1234, 1304], "q = (1/2, 1/2, 1/2)": [69, 70, 88, 93, 116, 133, 138, 159, 165, 188, 190, 217, 218, 234, 237, 252, 255, 281, 288, 333, 335, 577, 585, 599, 602, 746, 772, 912, 919, 1202, 1226, 1242, 1261], "q = (1, 0, 0)": [70, 70, 81, 101, 101, 140, 144, 156, 160, 187, 193, 195, 212, 221, 232, 262, 264, 270, 316, 327, 329, 564, 581, 611, 612, 738, 778, 915, 922, 1186, 1205, 1270, 1275]}, "dispersion_cm-1": {"(ζ, 0, 0)": {"ζ = 0": [0, 0, 0, 78, 79, 109, 117, 141, 148, 170, 192, 194, 208, 219, 226, 243, 264, 288, 301, 321, 372, 571, 573, 586, 598, 736, 776, 917, 927, 1192, 1210, 1222, 1328], "ζ = 1/2*": [46, 53, 81, 91, 97, 115, 134, 141, 152, 167, 192, 197, 205, 219, 246, 256, 265, 294, 307, 324, 331, 566, 578, 601, 608, 737, 777, 917, 924, 1189, 1207, 1234, 1311], "ζ = 1": [70, 70, 81, 101, 101, 140, 144, 156, 160, 187, 193, 195, 212, 221, 232, 262, 264, 270, 316, 327, 329, 564, 581, 611, 612, 738, 778, 915, 922, 1186, 1205, 1270, 1275]}, "(0, ζ, 0)": {"ζ = 0": [0, 0, 0, 78, 79, 109, 113, 141, 169, 170, 183, 194, 209, 216, 243, 251, 264, 264, 288, 303, 399, 573, 573, 586, 595, 735, 776, 917, 927, 1192, 1222, 1228, 1316], "ζ = 1/2*": [55, 74, 83, 101, 116, 121, 123, 158, 166, 186, 197, 205, 211, 217, 244, 248, 268, 274, 301, 327, 340, 578, 585, 599, 600, 736, 776, 910, 921, 1201, 1217, 1237, 1296], "ζ = 1": [70, 70, 81, 101, 101, 140, 144, 156, 160, 187, 193, 195, 212, 221, 232, 262, 264, 270, 316, 327, 329, 564, 581, 611, 612, 738, 778, 915, 922, 1186, 1205, 1270, 1275]}, "(0, 0, ζ)": {"ζ = 0": [0, 0, 0, 78, 79, 109, 141, 148, 164, 170, 182, 194, 208, 218, 226, 243, 264, 274, 288, 321, 369, 571, 573, 586, 595, 758, 776, 918, 927, 1192, 1210, 1222, 1238], "ζ = 1/4*": [32, 33, 58, 77, 79, 104, 145, 147, 165, 166, 177, 194, 206, 206, 216, 244, 275, 279, 293, 317, 368, 566, 577, 587, 594, 756, 777, 920, 926, 1193, 1207, 1222, 1238], "ζ = 1/2": [46, 62, 62, 74, 95, 96, 147, 150, 155, 168, 172, 197, 197, 204, 207, 245, 277, 294, 296, 309, 367, 564, 579, 588, 593, 754, 778, 923, 924, 1196, 1204, 1222, 1238]}}, "density_of_states": {"bin_width_cm-1": 100, "percent_of_modes": [12, 23, 22, 7, 0, 9, 3, 6, 0, 6, 0, 2, 9, 1]}, "mean_frequency_cm-1": 443, "mean_frequency_by_element_cm-1": {"Ba": 102, "Ca": 248, "B": 884, "O": 442}, "debye_temperature_of_the_mean_frequency_K": 850, "widest_gap_cm-1": 259, "branch_groups": [{"branches": 21, "range_cm-1": [0, 399], "kinetic_energy_percent": {"O": 52, "Ba": 29, "Ca": 14}}, {"branches": 4, "range_cm-1": [564, 616], "kinetic_energy_percent": {"O": 91}}, {"branches": 1, "range_cm-1": [735, 759], "kinetic_energy_percent": {"B": 81, "O": 19}}, {"branches": 1, "range_cm-1": [772, 778], "kinetic_energy_percent": {"B": 79, "O": 20}}, {"branches": 2, "range_cm-1": [910, 927], "kinetic_energy_percent": {"O": 99}}, {"branches": 4, "range_cm-1": [1186, 1330], "kinetic_energy_percent": {"B": 74, "O": 26}}], "zero_point_energy_meV_per_atom": 82.4, "vibrational_free_energy_meV_per_atom": {"50 K": 82, "100 K": 80, "200 K": 69, "298 K": 51, "600 K": -38, "1000 K": -207}, "vibrational_entropy_J_per_K_mol_atoms": {"50 K": 1.9, "100 K": 6.3, "200 K": 14.5, "298 K": 20.9, "600 K": 34.7, "1000 K": 46.4}, "isochoric_heat_capacity_J_per_K_mol_atoms": {"50 K": 3.9, "100 K": 9.1, "200 K": 14.5, "298 K": 17.4, "600 K": 21.8, "1000 K": 23.6}, "isochoric_specific_heat_at_298_K_J_per_g_K": 0.444, "mean_on_site_force_constant_N_per_m": {"Ba": 103, "Ca": 164, "B": 594, "O": 279}, "rms_displacement_along_one_axis_at_298_K_Å": {"Ba": 0.091, "Ca": 0.08, "B": 0.081, "O": 0.102}, "rms_displacement_along_one_axis_at_0_K_Å": {"Ba": 0.038, "Ca": 0.045, "B": 0.053, "O": 0.062}, "rms_displacement_by_axis_at_298_K_Å": {"Ba": {"a": 0.077, "b": 0.085, "c": 0.106}, "Ca": {"a": 0.077, "b": 0.075, "c": 0.085}, "B": {"a": 0.077, "b": 0.079, "c": 0.087}, "O": {"a": 0.088, "b": 0.089, "c": 0.123}}}, "structure": {"cell": {"a": 9.674, "b": 5.446, "c": 6.64, "beta": 119.52}, "sites": [["Ba", "4i", 0.2115, 0, 0.6843], ["Ca", "2a", 0, 0, 0], ["B", "4i", 0.4371, 0, 0.2449], ["O", "4i", 0.2771, 0, 0.1763], ["O", "8j", 0.0176, 0.2805, 0.2733]], "relaxed_in": "r²SCAN", "starting_structure": "a measured one from the Crystallography Open Database"}, "ground_state": {"method": "r²SCAN", "program": "dft", "energy_above_hull_meV_per_atom": 0, "magnetic_order": "none"}, "notes_on_the_results": {"notes": ["The zone's boundary is listed only where a wave doubles the cell. The softest mode there has 58% of its kinetic energy on Ba and 29% on O. O moves furthest."]}, "run_times": {"this_property": ["r²SCAN single point, 23 runs (11 atoms, 96 k-points): 13 to 20 s each on 4 vCPUs (AMD EPYC), summing to 6.7 min.", "r²SCAN single point, 69 runs (22 atoms, 48 k-points): 7 to 13 s each on 16 vCPUs (AMD EPYC), summing to 11 min.", "r²SCAN DFPT permittivity and Born charges with their ground state (11 atoms, 60 k-points, further k-points of its own for the field's response): 9 s on 16 vCPUs (AMD EPYC).", "phonopy, phonon spectrum and thermal properties from given force constants (11 atoms): 5 s on 4 vCPUs (AMD EPYC).", "phonopy, phonon density of states from given force constants (11 atoms): 3 s on 4 vCPUs (AMD EPYC).", "phonopy, phonon dispersion from given force constants (11 atoms): 2 s on 4 vCPUs (AMD EPYC).", "Together these used 3.5 vCPU-hours."]}}